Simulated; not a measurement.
{"formula": "PrAg2Ge2", "space_group": "I4/mmm", "property": "relaxed structure and formation energy", "method": {"name": "r²SCAN", "program": "our DFT code", "known_error": "On compounds of trivalent lanthanides with 4f in the core in our tests, it missed measured volumes by 1.5% and five formation enthalpies by 0.1 eV per atom on average. Its competing phases and elements may have used one too. Put on one zero, their energies agreed within 0.13 meV per atom in nine of ten, but about one magnetic run in fifty ended in another state."}, "notes": ["A learned potential took the relaxation's first steps, and DFT finished it. No distortion of lower symmetry was looked for, except any that an order of spins or orbitals brings, so the crystal may be unstable against one.", "The hull is built from a list of measured and predicted phases of these elements, in the same method. Most of those were relaxed by a learned potential and then loosely by DFT, which in a few left the potential's cell as it was.", "The states at the Fermi level are averaged over about 0.1 eV.", "The formation energy is relative to double hcp Pr, fcc Ag and diamond Ge.", "Our list of phases has no other structure of this formula, so none was compared.", "Pr is calculated as trivalent, with its 4f electrons held in the core, so their moment and levels are left out. Its PAW file is pslibrary's, regenerated with an added f projector that was set by agreement with VASP.", "Holding 4f in the core leaves false steps in formation energy from one lanthanide to the next. The energy above the hull mostly cancels these steps. A frozen 4f shell overstates the lanthanides' contraction. In our r²SCAN tests against measured cells, insulators' volumes were typically 2% too large with Pr or Nd and 1 to 2% too small with Dy to Tm, against 0.5% too large with Y, La or Lu."], "values": {"formation_energy_eV_per_atom": -0.472, "energy_above_hull_meV_per_atom": 0, "band_gap_eV": 0.0, "states_at_fermi_level_per_eV_per_atom": 0.22, "unenhanced_sommerfeld_coefficient_mJ_per_K2_per_mol_of_atoms": 0.51, "density_g_per_cm3": 8.13, "volume_Å3_per_atom": 20.51, "magnetic_order_without_4f_moments": "none", "dimensions_of_bonding": 3, "is_polar": false, "nearest_neighbours_Å": {"Ge–Ge": 2.44, "Ag–Ge": 2.65, "Pr–Ge": 3.28}, "neighbours": {"Pr": "8 Ge at 3.28 Å and 8 Ag at 3.50 Å", "Ag": "4 Ge at 2.65 Å, 4 Ag at 3.05 Å and 4 Pr at 3.50 Å", "Ge": "1 Ge at 2.44 Å, 4 Ag at 2.65 Å and 4 Pr at 3.28 Å"}, "lowest_mixture_of_other_formulas": [{"formula": "Pr2Ag2Ge3", "space_group": "Cmcm", "share_of_atoms": 0.7, "formation_energy_eV_per_atom": -0.637, "structure_is_from": "Alexandria"}, {"formula": "Ag", "share_of_atoms": 0.2}, {"formula": "Ge", "share_of_atoms": 0.1}], "energy_above_that_mixture_meV_per_atom": -26}, "structure": {"cell": {"a": 4.312, "c": 11.03}, "sites": [["Pr", "2a", 0, 0, 0], ["Ag", "4d", 0, 0.5, 0.25], ["Ge", "4e", 0, 0, 0.3893]], "relaxed_in": "r²SCAN", "before_relaxation": {"source": "a calculated one from the Materials Project", "space_group": "I4/mmm", "cell": {"a": 4.305, "c": 11.08}, "sites": [["Pr", "2a", 0, 0, 0], ["Ag", "4d", 0, 0.5, 0.25], ["Ge", "4e", 0, 0, 0.3899]]}}, "measured": ["The measured Weiss temperature is −16 K, along c, with the field along [001], from the magnetic susceptibility, on a single crystal (Joshi et al., arXiv:0808.2826, 2008). The calculation holds the 4f electrons of Pr in the core, and so leaves out their moments.", "The measured Weiss temperature is 22 K, in the basal plane, with the field along [100], from the magnetic susceptibility, on a single crystal (Joshi et al., arXiv:0808.2826, 2008). The calculation holds the 4f electrons of Pr in the core, and so leaves out their moments."], "notes_on_the_results": {"notes": ["The relaxed crystal is itself among the listed phases, one from the Materials Project, and the Materials Project or the COD lists a sample in its space group.", "No lower state came from starting with parallel spins."]}, "run_times": {"relaxation_and_ground_state": ["Our DFT code, r²SCAN single point, 5 runs (5 atoms): from 6 s (100 k-points, spin-polarised) to 10 s (864 k-points) on 4 vCPUs (AMD EPYC), summing to 41 s.", "Our DFT code, r²SCAN relaxation, 2 runs (5 atoms, 5 steps): 12 s (400 k-points) and 20 s (864 k-points) on 4 vCPUs (AMD EPYC).", "Our DFT code, r²SCAN single point with band energies (5 atoms, 512 k-points, bands at 184 k-points): 13 s on 4 vCPUs (AMD EPYC).", "Together these used 5.7 vCPU-minutes."]}}